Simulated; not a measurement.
{"formula": "ZnNi2O4", "space_group": "P1", "property": "Bader charges", "method": {"name": "r²SCAN+U (U = 2.4 eV on Ni), with Bader's analysis of the density", "program": "our DFT code", "known_error": "In our tests on over 100 crystals, our DFT code's and VASP's mean charges of an element differed by 0.01 e in the median, and by about 0.3 e at most, in perchlorates, where our DFT code's match a calculation with all the electrons."}, "notes": ["Sites are numbered by element in the order of the structure's list, and are given only where an element's atoms differ by 0.05 e or more.", "A Bader charge is not an oxidation state: in a salt it's usually smaller, and in an alloy it also counts how the atoms share the space.", "Our own script averages the atoms' charges, and gives any maximum of the density on a bond between two like atoms of a non-metal or metalloid to those atoms.", "The remaining notes are on the crystal's structure and ground state.", "In our tests on oxides of divalent Mn or Ni, the gap in r²SCAN with a U was mostly too narrow, by up to 1.8 eV.", "r²SCAN+U can choose the wrong magnetic order, or give one to a crystal that really has none."], "values": {"mean_charges_e": {"Zn": 1.36, "Ni": 1.45, "O": -1.07}, "charges_of_unlike_sites_e": {"Ni1": 1.46, "Ni2": 1.55, "Ni3": 1.46, "Ni4": 1.34, "Ni5": 1.54, "Ni6": 1.36, "Ni7": 1.55, "Ni8": 1.46, "Ni9": 1.34, "Ni10": 1.46, "Ni11": 1.46, "Ni12": 1.46}, "mean_basin_volumes_Å3": {"Zn": 10.1, "Ni": 7.7, "O": 10.9}}, "structure": {"cell": {"a": 5.789, "b": 5.794, "c": 14.266, "alpha": 89.31, "beta": 89.94, "gamma": 59.99}, "sites": [["Zn", "1a", 0, 0, 0], ["Zn", "1a", -0.0086, 0.9941, 0.6167], ["Zn", "1a", 0.0009, 0.9852, 0.2354], ["Zn", "1a", 0.327, 0.3345, 0.3326], ["Zn", "1a", 0.6482, 0.6676, 0.6656], ["Zn", "1a", 0.646, 0.6518, 0.9021], ["Ni", "1a", -0.0024, 0.4931, 0.1179], ["Ni", "1a", 0.1485, 0.1601, 0.7858], ["Ni", "1a", 0.1481, 0.6595, 0.7848], ["Ni", "1a", 0.3232, 0.326, 0.9512], ["Ni", "1a", 0.3308, 0.8272, 0.4497], ["Ni", "1a", 0.3348, 0.3206, 0.5706], ["Ni", "1a", 0.4979, 0.4918, 0.1169], ["Ni", "1a", 0.4988, 0.9926, 0.1173], ["Ni", "1a", 0.6614, 0.6599, 0.2831], ["Ni", "1a", 0.6497, 0.1586, 0.7843], ["Ni", "1a", 0.8299, 0.8267, 0.449], ["Ni", "1a", 0.8305, 0.3277, 0.4493], ["O", "1a", -0.0028, 0.0053, 0.8635], ["O", "1a", 0.024, 0.9814, 0.3717], ["O", "1a", 0.0152, 0.4717, 0.8569], ["O", "1a", 0.1804, 0.1795, 0.0485], ["O", "1a", 0.1555, 0.6837, 0.5209], ["O", "1a", 0.1542, 0.1402, 0.5211], ["O", "1a", 0.1833, 0.629, 0.0448], ["O", "1a", 0.2863, 0.8461, 0.7156], ["O", "1a", 0.2972, 0.3114, 0.7054], ["O", "1a", 0.3461, 0.3386, 0.1956], ["O", "1a", 0.3646, 0.8032, 0.1875], ["O", "1a", 0.464, 0.0235, 0.8573], ["O", "1a", 0.4657, 0.4718, 0.8539], ["O", "1a", 0.5086, 0.5171, 0.3785], ["O", "1a", 0.5081, 0.9634, 0.3765], ["O", "1a", 0.6316, 0.1807, 0.0452], ["O", "1a", 0.6354, 0.6733, 0.5286], ["O", "1a", 0.6494, 0.6456, 0.0388], ["O", "1a", 0.6907, 0.1451, 0.5182], ["O", "1a", 0.8112, 0.3557, 0.1898], ["O", "1a", 0.8155, 0.8067, 0.1879], ["O", "1a", 0.8332, 0.2991, 0.7133], ["O", "1a", 0.8319, 0.8453, 0.7139], ["O", "1a", 0.9615, 0.5136, 0.3783]], "relaxed_in": "r²SCAN+U (U = 2.4 eV on Ni)", "starting_structure": "a calculated one from the Materials Project"}, "ground_state": {"method": "r²SCAN+U", "program": "our DFT code", "energy_above_hull_meV_per_atom": 23, "magnetic_order": "ferrimagnetic"}, "notes_on_the_results": {"notes": ["The remaining notes are on the crystal's structure and ground state.", "The crystal lies 23 meV per atom above another structure of this formula, one from the Materials Project in space group I4_1/a."]}, "run_times": {"this_property": ["Our DFT code, r²SCAN+U single point with Bader charges (42 atoms, 112 k-points, spin-polarised): 7.8 min on 16 vCPUs (AMD EPYC)."]}}